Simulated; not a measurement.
{"material": "amorphous Ge₂₂Sb₂₂Se₅₆", "family": "selector and phase-change alloys", "design": {"base": "Se", "second": "Sb", "second_percent": 22, "third": "Ge", "third_percent": 22, "fourth": null, "fourth_percent": 0}, "nominal_atomic_percent": {"Ge": 22.0, "Sb": 22.0, "Se": 56.0}, "method": "One cell of this glass, which learned potentials quenched from the melt and DFT then relaxed. One cell's values scatter about the glass's. The melts were cooled under a load, which was chosen to bring six trial glasses near their measured densities. So fast a quench leaves more disorder than a real glass has, and the composition may really crystallise or unmix. VASP then calculated the cells in r²SCAN+rVV10 at one k-point, without spin. A learned potential proposes how the ions follow a strain or a field, and directions in which it slides are pinned. That can leave one cell's modulus a fifth too high. The moduli are Voigt's averages, an upper bound. Neighbours are counted within 0.4 Å of the sum of their covalent radii but not across four-membered rings, and their means are over the atoms. The mean bond length averages each kind of bond's median. The formation energy is from the elements' crystals and molecules, with no correction. The electrons' responses are plain r²SCAN's. The spectrum is of independent electrons on a finer mesh, with the empty bands raised by HSE06's shift. Tauc's line is fitted where α is 100,000 to 400,000 per cm. The index is at 1550 nm, from that spectrum alone. The index leaves out the defects' absorption, below the Tauc gap or under 0.25 eV in r²SCAN. A nearly gapless cell's index can be a fifth from the others'.", "check_against_measurements": {"summary": "Against measurements on chalcogenide films and glasses, this method's mean error, and its root-mean-square error in a change, were: density 3% low and 4% (32 cases, and 1 with no value); Young's modulus 14% low and 20% (32 cases); index 7% high and 11% (18 cases); dielectric constant κ 4% high and 24% (8 cases, and 2 with no value); Tauc gap 22% low and 29% (27 cases). Over amorphous materials of all sorts, they were 1% high and 2% for 50 bond lengths, and 1% high and 13% for 53 coordination numbers. Between like materials the Tauc gap did no better than predicting no change. There were too few cases to judge dielectric constant κ. No formation energy or thermal conductivity was compared.", "properties": {"density": {"bar": "met", "least_change_taken_as_resolved": "10%"}, "Young's modulus": {"bar": "missed, with an error in a change of 20%, against a bar of 13% and 44% for predicting no change", "least_change_taken_as_resolved": "22%"}, "refractive index": {"bar": "missed, with an error in a change of 11%, against a bar of 3.5% and 22% for predicting no change", "least_change_taken_as_resolved": "13%"}, "mean bond length": {"bar": "missed, with an error in a change of 2.7% among films, against a bar of 2% and 22% for predicting no change", "least_change_taken_as_resolved": "4%"}, "mean coordination number": {"bar": "missed, with an error in a change of 13% (15% among films), against a bar of 10% and 69% for predicting no change", "least_change_taken_as_resolved": "17%"}}, "failed": {"Tauc gap, between like materials": "an error in a change of 29%, against a bar of 9% and 24% for predicting no change"}}, "atoms_in_the_cell": {"Ge": 22, "Sb": 22, "Se": 56}, "density_g_per_cm3": 4.864, "youngs_modulus_gpa": 18.122, "mean_coordination": 2.7, "mean_bond_length_angstrom": 2.558, "formation_energy_ev_per_atom": -0.152, "refractive_index": 3.293, "tauc_gap_ev": 1.133, "bulk_modulus_gpa": 15.831, "shear_modulus_gpa": 6.921, "hse06_gap_between_levels_at_gamma_ev": 0.816, "failures": ["It gave no response to a field. The electrons didn't reach self-consistency."], "structure_from_the_learned_potential": {"cubic_cell_side_angstrom": 14.334, "positions_angstrom": {"Ge": [[5.757, 0.679, 4.319], [3.675, 11.838, 2.23], [12.45, 1.004, 1.997], [9.109, 12.699, 11.839], [13.066, 7.086, 1.133], [2.42, 7.633, 9.3], [10.724, 0.569, 8.539], [9.865, 6.769, 2.649], [2.881, 4.956, 4.58], [9.338, 9.336, 11.203], [13.403, 3.499, 8.895], [0.151, 11.293, 9.624], [7.226, 11.77, 8.747], [7.808, 10.64, 0.219], [0.893, 13.214, 0.708], [13.823, 4.384, 3.003], [10.869, 9.071, 2.711], [2.147, 9.513, 7.275], [11.262, 4.562, 8.141], [8.731, 11.222, 5.706], [12.476, 9.321, 7.949], [5.418, 10.533, 13.763]], "Sb": [[2.079, 2.093, 1.456], [3.458, 8.318, 12.912], [4.397, 4.968, 11.155], [2.195, 3.378, 9.847], [9.942, 4.877, 4.586], [0.061, 0.431, 11.521], [10.306, 1.594, 4.74], [5.263, 11.451, 5.331], [11.938, 12.352, 4.201], [6.602, 8.553, 3.269], [1.924, 7.715, 2.973], [5.298, 1.015, 8.382], [5.978, 1.581, 12.126], [10.02, 6.91, 8.686], [6.105, 8.262, 10.139], [9.266, 5.727, 12.269], [6.388, 4.342, 4.561], [14.135, 12.252, 6.078], [10.019, 2.109, 13.145], [6.65, 0.266, 1.024], [1.938, 0.507, 9.317], [11.471, 10.34, 0.256]], "Se": [[7.931, 5.898, 9.956], [12.838, 13.427, 0.596], [13.174, 1.155, 8.467], [10.836, 9.92, 5.033], [4.115, 13.843, 5.591], [5.87, 7.272, 12.615], [11.112, 7.468, 11.04], [0.79, 5.822, 1.254], [4.964, 1.962, 2.454], [4.713, 6.654, 8.675], [7.595, 6.59, 1.858], [6.457, 2.825, 9.898], [8.293, 10.404, 2.562], [9.123, 10.545, 8.069], [13.7, 2.776, 0.966], [4.257, 14.098, 10.439], [10.243, 13.378, 5.9], [14.293, 3.774, 11.131], [12.956, 0.931, 4.326], [10.999, 3.935, 11.572], [1.468, 3.108, 3.999], [0.117, 12.145, 11.79], [3.062, 10.115, 5.019], [7.249, 2.061, 5.618], [4.034, 3.019, 13.017], [5.294, 10.7, 7.856], [4.798, 12.927, 0.128], [13.279, 8.687, 13.751], [4.37, 4.118, 6.194], [2.098, 11.742, 8.394], [7.963, 5.898, 5.981], [3.55, 9.541, 10.618], [9.334, 8.924, 13.751], [9.296, 0.617, 11.057], [2.224, 6.213, 11.957], [4.721, 9.391, 1.607], [7.496, 13.957, 7.889], [1.31, 6.594, 5.236], [9.738, 2.744, 7.861], [14.261, 9.606, 6.102], [7.185, 13.441, 3.285], [12.058, 5.337, 5.984], [1.941, 0.34, 13.452], [6.969, 11.832, 11.158], [1.02, 4.263, 7.703], [7.768, 3.326, 13.466], [10.102, 1.384, 2.09], [11.137, 5.691, 0.877], [1.682, 14.195, 2.722], [1.725, 11.02, 0.897], [8.932, 12.793, 14.262], [10.906, 11.274, 11.303], [14.016, 9.017, 9.891], [4.036, 6.067, 2.828], [13.083, 8.039, 3.264], [12.574, 11.975, 8.218]]}}, "structure_relaxed_by_dft": {"cubic_cell_side_angstrom": 14.374, "positions_angstrom": {"Ge": [[5.855, 0.553, 4.528], [3.97, 11.624, 2.262], [12.006, 1.02, 1.546], [9.161, 12.794, 11.985], [13.027, 7.165, 1.052], [2.302, 7.609, 9.356], [11.105, 0.697, 8.643], [9.885, 6.848, 2.707], [2.777, 4.936, 4.513], [9.363, 9.466, 11.17], [13.572, 3.596, 8.829], [0.261, 11.261, 9.565], [7.389, 11.751, 8.861], [7.861, 10.621, 0.209], [1.039, 13.11, 0.888], [13.615, 4.235, 2.814], [10.799, 9.308, 2.567], [2.15, 9.403, 7.236], [11.47, 4.645, 8.09], [8.972, 11.542, 5.832], [12.402, 9.416, 7.792], [5.439, 10.579, 13.784]], "Sb": [[1.91, 2.081, 1.501], [3.286, 8.308, 12.949], [4.42, 4.992, 11.299], [2.21, 3.278, 10.022], [10.131, 4.654, 4.45], [0.128, 0.116, 11.781], [9.786, 1.707, 4.681], [5.471, 11.352, 5.518], [12.049, 12.779, 4.298], [6.604, 8.364, 3.176], [1.737, 7.667, 2.881], [5.258, 0.807, 8.536], [5.935, 1.553, 12.263], [10.616, 7.111, 8.355], [6.186, 8.048, 10.224], [9.176, 5.941, 12.126], [6.383, 4.239, 4.42], [0.039, 12.361, 6.083], [9.863, 2.22, 13.203], [7.141, 0.828, 1.43], [1.864, 0.429, 9.439], [11.614, 10.547, 0.068]], "Se": [[7.738, 5.884, 9.975], [13.081, 13.304, 0.59], [13.488, 1.313, 8.154], [10.965, 10.237, 4.906], [4.207, 13.666, 5.666], [5.695, 7.171, 12.738], [11.078, 7.526, 10.937], [0.677, 5.826, 1.2], [4.991, 1.801, 2.69], [4.614, 6.621, 8.747], [7.641, 6.564, 1.662], [6.353, 2.707, 9.956], [8.166, 10.401, 2.593], [9.181, 10.429, 8.084], [13.784, 2.661, 0.756], [4.159, 14.002, 10.6], [10.528, 13.487, 6.291], [14.261, 3.646, 11.147], [12.485, 1.315, 3.981], [10.821, 3.997, 11.571], [1.268, 3.108, 4.009], [0.375, 11.895, 11.823], [3.415, 9.838, 5.15], [7.05, 2.125, 5.901], [4.047, 3.091, 13.192], [5.394, 10.755, 8.065], [5.064, 12.794, 0.322], [13.349, 8.73, 13.704], [4.321, 4.136, 6.082], [2.252, 11.637, 8.332], [8.142, 5.598, 5.866], [3.36, 9.528, 10.697], [9.492, 9.007, 13.742], [9.139, 0.652, 11.197], [2.142, 6.151, 12.003], [4.745, 9.182, 1.507], [7.59, 13.953, 8.034], [1.224, 6.594, 5.191], [9.968, 2.789, 7.96], [14.37, 9.719, 5.949], [7.474, 13.559, 3.486], [12.145, 5.395, 5.88], [2.088, 0.149, 13.571], [7.054, 11.865, 11.262], [1.248, 4.405, 7.871], [7.549, 3.353, 13.516], [8.829, 2.673, 2.362], [11.137, 5.745, 0.835], [1.667, 14.256, 2.853], [1.808, 10.921, 1.121], [9.069, 12.763, 0.028], [10.911, 11.462, 11.173], [13.913, 9.016, 9.718], [3.887, 5.948, 2.705], [13.099, 8.178, 3.151], [12.949, 12.358, 8.264]]}}, "run_times": ["melt and quench on a learned NEP in LAMMPS, and an anneal on PET-MAD-S 1.6, 6 runs (100 atoms): 893 to 1,060 s each on 4 vCPUs (AMD EPYC).", "r²SCAN+rVV10 relaxation in VASP, 6 runs (100 atoms): 903 to 1,868 s each on 16 vCPUs (AMD EPYC, Intel Xeon).", "r²SCAN response to a field in VASP, 3 runs (100 atoms): 1,126 to 2,751 s each on 16 vCPUs (AMD EPYC, Intel Xeon).", "r²SCAN+rVV10 force constants in VASP, 3 runs (100 atoms): 481 to 722 s each on 16 vCPUs (AMD EPYC, Intel Xeon).", "r²SCAN+rVV10 elastic constants in VASP, 6 runs (100 atoms): 757 to 1,935 s each on 16 vCPUs (AMD EPYC, Intel Xeon).", "HSE06 levels in VASP, 4 runs (100 atoms): 138 to 238 s each on 16 vCPUs (AMD EPYC, Intel Xeon).", "r²SCAN optical spectrum in VASP, 4 runs (100 atoms): 367 to 634 s each on 16 vCPUs (AMD EPYC).", "r²SCAN response to a field in VASP, with no result: 4,478 s on 16 vCPUs (AMD EPYC)."]}